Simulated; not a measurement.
{"material": "amorphous Sc₀.₆Al₀.₄O₁.₅ on AlGaAs₂", "family": "amorphous insulators on silicon, germanium and other cubic channels", "design": {"channel": "AlGaAs2", "host": "Sc", "guest": "Al", "share": 0.4, "nitrogen": 0}, "what": "one cell of amorphous Sc₀.₆Al₀.₄O₁.₅", "formula": "Al18Sc28O69", "method": "Quenched from the melt with the learned potential PET-MAD, which also gave the vibrations, and relaxed with its cell in r²SCAN (our DFT code). The gap with vibrations is from one snapshot, so its difference from the gap at rest is noisy. A gap is at Γ. It passes over one filled level for every 20 anions, and up to as many empty ones that are spread over fewer than ten atoms. Our DFT code is version 0.2.0, and VASP is version 6.6.1, in our patched build r10. PET-MAD gives forces in two ways, as the gradient of its energy and by a quicker direct prediction, which needn't agree with it. This cell was quenched with the gradient, and the glasses in the method's own check against measurements with the direct forces. The optical permittivity is from r²SCAN in VASP.", "check_against_measurements": {"summary": "This method failed its check, against internal photoemission from one group on 12 channels and photoemission from seven groups on silicon. Between channels, a change in the insulator's conduction edge over the channel's valence edge was 0.68 eV off (root mean square), where 0.5 was allowed and predicting no change gives 0.70. A change of insulator was 0.69 eV off for electrons, against 0.64, and 0.87 for holes, against 0.92. Without silica, both were about twice as far off as predicting no change. Against internal photoemission, the conduction edges of insulators other than silica lay 0.5 eV too low on silicon, on average, and 0.5 eV too high on germanium. Barriers for holes were 0.7 eV too high on average, and Al₂O₃'s and HfO₂'s on silicon 0.9 to 2.3 eV too high. Nine of the alloy channels weren't compared, SiGe among them. The channel's gap, which the barrier for electrons subtracts, is unchecked, as are the density, the permittivity and the bonds.", "properties": {}}, "caveats": ["By our own rule, a cell is partly crystallised if its cations' strongest Bragg peak is over half a perfect crystal's. Glassy ones have 0.15 to 0.4 of it, and some lie between.", "The hybrid's gaps of these glasses can miss those of real films by about 2 eV either way. Silica's is 9.9 eV against a measured 8.9 (Afanas'ev and Stesmans, 2000)."], "quench_ps": 13.8, "partly_crystallised": false, "density_g_cm3": 3.336, "optical_permittivity_zz": 3.474, "gap_ev": {"r2scan": 4.463, "hse06": 5.708, "dielectric_dependent_pbe0": 6.851, "dielectric_dependent_pbe0_with_vibrations": 6.324}, "cations": {"Al": {"anions_around": 4.444, "median_bond_angstrom": 1.795}, "Sc": {"anions_around": 5.786, "median_bond_angstrom": 2.105}}, "largest_force_left_ev_angstrom": 0.035, "structure_from_learned_potential": {"lattice_angstrom": [[11.24, 0.0, 0.0], [0.0, 11.24, 0.0], [0.0, 0.0, 11.24]], "sites_fractional": [["O", 0.916, 0.9378, 0.4649], ["Sc", 0.7456, 0.8693, 0.0795], ["Sc", 0.9793, 0.2529, 0.4238], ["O", 0.3641, 0.0551, 0.0882], ["O", 0.7521, 0.2518, 0.0915], ["O", 0.7877, 0.1495, 0.8464], ["O", 0.4907, 0.0428, 0.8911], ["Sc", 0.9316, 0.0003, 0.2965], ["O", 0.6297, 0.4117, 0.9106], ["O", 0.4191, 0.3633, 0.2746], ["O", 0.0615, 0.9843, 0.1753], ["O", 0.8063, 0.8712, 0.6489], ["O", 0.2215, 0.7458, 0.0059], ["O", 0.092, 0.1035, 0.3772], ["O", 0.2643, 0.6518, 0.8121], ["Sc", 0.4116, 0.7112, 0.7237], ["Sc", 0.5436, 0.8258, 0.4964], ["O", 0.2074, 0.7044, 0.3771], ["O", 0.0007, 0.1446, 0.983], ["Sc", 0.6417, 0.5963, 0.632], ["Sc", 0.3418, 0.5948, 0.4185], ["Al", 0.1837, 0.7996, 0.8531], ["Sc", 0.437, 0.9667, 0.2144], ["Sc", 0.5006, 0.3672, 0.4288], ["Al", 0.7434, 0.4154, 0.8072], ["O", 0.6414, 0.0341, 0.6836], ["Al", 0.1846, 0.054, 0.2522], ["Al", 0.3837, 0.1444, 0.9539], ["Al", 0.426, 0.506, 0.1948], ["O", 0.5007, 0.5825, 0.3171], ["O", 0.5515, 0.871, 0.1036], ["O", 0.2737, 0.5342, 0.2355], ["O", 0.6401, 0.4607, 0.5075], ["O", 0.8601, 0.6148, 0.344], ["O", 0.2478, 0.1034, 0.6776], ["Al", 0.1023, 0.3583, 0.6688], ["O", 0.6434, 0.9673, 0.4478], ["O", 0.5294, 0.4748, 0.0854], ["O", 0.8266, 0.0231, 0.0702], ["Sc", 0.509, 0.0974, 0.4507], ["O", 0.8685, 0.5197, 0.0759], ["Al", 0.8402, 0.1654, 0.9951], ["O", 0.783, 0.5532, 0.7359], ["O", 0.8466, 0.1909, 0.5834], ["Al", 0.6816, 0.8873, 0.7409], ["O", 0.8596, 0.3679, 0.8978], ["O", 0.4061, 0.671, 0.1275], ["O", 0.9468, 0.6969, 0.552], ["Sc", 0.7079, 0.4275, 0.0782], ["Sc", 0.8894, 0.6741, 0.1682], ["Al", 0.7373, 0.3202, 0.5457], ["Al", 0.2946, 0.9589, 0.6477], ["O", 0.8965, 0.794, 0.0308], ["O", 0.2357, 0.401, 0.7416], ["O", 0.174, 0.9164, 0.5511], ["Sc", 0.9956, 0.948, 0.019], ["O", 0.2325, 0.186, 0.9275], ["Al", 0.5233, 0.8932, 0.944], ["Sc", 0.775, 0.0256, 0.5486], ["O", 0.4739, 0.8204, 0.3238], ["O", 0.0628, 0.6328, 0.1807], ["Sc", 0.9711, 0.5267, 0.4589], ["Sc", 0.6868, 0.556, 0.3444], ["O", 0.6746, 0.8814, 0.8975], ["O", 0.305, 0.8624, 0.7628], ["Sc", 0.2827, 0.8519, 0.4256], ["Al", 0.356, 0.6634, 0.9743], ["O", 0.0569, 0.5301, 0.8704], ["O", 0.0266, 0.2572, 0.7597], ["O", 0.6825, 0.6777, 0.1862], ["O", 0.3283, 0.0921, 0.3441], ["O", 0.3885, 0.7252, 0.5357], ["Sc", 0.2359, 0.1531, 0.5005], ["O", 0.4905, 0.5416, 0.7108], ["Al", 0.2135, 0.51, 0.8517], ["O", 0.2582, 0.9009, 0.2512], ["Sc", 0.381, 0.2128, 0.1982], ["O", 0.0788, 0.3732, 0.0496], ["O", 0.6719, 0.6971, 0.4735], ["Sc", 0.2171, 0.7225, 0.1898], ["O", 0.4093, 0.9627, 0.5372], ["O", 0.8411, 0.8462, 0.2589], ["O", 0.4373, 0.2662, 0.0397], ["Sc", 0.0002, 0.8776, 0.6261], ["O", 0.8524, 0.1563, 0.3271], ["Sc", 0.6093, 0.1662, 0.7951], ["O", 0.8627, 0.3906, 0.4813], ["O", 0.6826, 0.397, 0.2637], ["Al", 0.9654, 0.4511, 0.9707], ["O", 0.1232, 0.2786, 0.5368], ["Sc", 0.8317, 0.7757, 0.4345], ["O", 0.54, 0.1189, 0.2641], ["O", 0.5811, 0.7787, 0.6789], ["O", 0.4142, 0.2338, 0.5319], ["O", 0.3715, 0.4566, 0.5144], ["O", 0.3409, 0.4973, 0.9515], ["Sc", 0.4019, 0.3801, 0.6778], ["Al", 0.5339, 0.7277, 0.2044], ["Sc", 0.1248, 0.1002, 0.8096], ["Al", 0.899, 0.1701, 0.732], ["O", 0.0394, 0.4937, 0.6258], ["Al", 0.1268, 0.2239, 0.0378], ["O", 0.6876, 0.3169, 0.6971], ["O", 0.0458, 0.4058, 0.3454], ["Sc", 0.1162, 0.4653, 0.2022], ["O", 0.1261, 0.9437, 0.9007], ["O", 0.0538, 0.7672, 0.7608], ["O", 0.4601, 0.7555, 0.9017], ["Sc", 0.6992, 0.2189, 0.2634], ["Al", 0.4764, 0.3939, 0.9543], ["O", 0.4585, 0.2794, 0.8189], ["O", 0.6398, 0.2309, 0.452], ["Sc", 0.9639, 0.6184, 0.7234], ["O", 0.1943, 0.1996, 0.1764], ["O", 0.9775, 0.0334, 0.7163]]}, "structure_after_r2scan": {"lattice_angstrom": [[11.144, -0.057, 0.104], [-0.057, 11.197, 0.113], [0.104, 0.113, 11.364]], "sites_fractional": [["O", 0.9177, 0.9392, 0.4655], ["Sc", 0.7438, 0.8641, 0.0767], ["Sc", 0.9782, 0.2532, 0.4264], ["O", 0.3674, 0.0626, 0.0872], ["O", 0.7499, 0.2492, 0.0926], ["O", 0.7873, 0.1493, 0.8472], ["O", 0.493, 0.042, 0.8936], ["Sc", 0.9335, 0.0022, 0.2976], ["O", 0.6253, 0.4155, 0.9089], ["O", 0.4233, 0.3632, 0.2766], ["O", 0.064, 0.9888, 0.1742], ["O", 0.8073, 0.8676, 0.6463], ["O", 0.2179, 0.7465, 0.0065], ["O", 0.091, 0.1047, 0.3749], ["O", 0.26, 0.6514, 0.8142], ["Sc", 0.4097, 0.7091, 0.7243], ["Sc", 0.5448, 0.8236, 0.4955], ["O", 0.207, 0.7051, 0.3783], ["O", 0.9999, 0.1467, 0.9841], ["Sc", 0.6411, 0.5923, 0.6313], ["Sc", 0.3391, 0.5935, 0.4226], ["Al", 0.1803, 0.7985, 0.8523], ["Sc", 0.4377, 0.9696, 0.2103], ["Sc", 0.4979, 0.3638, 0.4314], ["Al", 0.7423, 0.4135, 0.8075], ["O", 0.6435, 0.0293, 0.6831], ["Al", 0.1857, 0.0569, 0.2514], ["Al", 0.3883, 0.1542, 0.9474], ["Al", 0.4272, 0.5077, 0.1996], ["O", 0.4994, 0.5869, 0.3176], ["O", 0.5495, 0.871, 0.1013], ["O", 0.2736, 0.5318, 0.2411], ["O", 0.6382, 0.4582, 0.5073], ["O", 0.8604, 0.6141, 0.346], ["O", 0.249, 0.1028, 0.6783], ["Al", 0.1038, 0.3576, 0.6668], ["O", 0.6451, 0.967, 0.4461], ["O", 0.5308, 0.4835, 0.0876], ["O", 0.8237, 0.021, 0.069], ["Sc", 0.5087, 0.0957, 0.4468], ["O", 0.8689, 0.5214, 0.0778], ["Al", 0.838, 0.1655, 0.9945], ["O", 0.7839, 0.5501, 0.7323], ["O", 0.8449, 0.1902, 0.5847], ["Al", 0.6825, 0.8817, 0.7397], ["O", 0.8523, 0.37, 0.9066], ["O", 0.4033, 0.6744, 0.1293], ["O", 0.9502, 0.6963, 0.5496], ["Sc", 0.7095, 0.4262, 0.0745], ["Sc", 0.8925, 0.6746, 0.1717], ["Al", 0.7355, 0.3201, 0.5469], ["Al", 0.2963, 0.9596, 0.6465], ["O", 0.899, 0.7942, 0.0334], ["O", 0.2353, 0.3998, 0.7436], ["O", 0.1767, 0.926, 0.5473], ["Sc", 0.9965, 0.9501, 0.0218], ["O", 0.2326, 0.1872, 0.9268], ["Al", 0.5237, 0.892, 0.9436], ["Sc", 0.7752, 0.0254, 0.5457], ["O", 0.4732, 0.8237, 0.3245], ["O", 0.0649, 0.6292, 0.1852], ["Sc", 0.9751, 0.5278, 0.4572], ["Sc", 0.6869, 0.5567, 0.3444], ["O", 0.6758, 0.8766, 0.8951], ["O", 0.3037, 0.8601, 0.759], ["Sc", 0.285, 0.8535, 0.4237], ["Al", 0.3529, 0.6656, 0.9773], ["O", 0.0539, 0.529, 0.8664], ["O", 0.023, 0.2585, 0.7593], ["O", 0.6837, 0.6868, 0.1885], ["O", 0.327, 0.0901, 0.3419], ["O", 0.3868, 0.7233, 0.5365], ["Sc", 0.2311, 0.1465, 0.4995], ["O", 0.487, 0.5374, 0.7123], ["Al", 0.2117, 0.5075, 0.8524], ["O", 0.2583, 0.9016, 0.2499], ["Sc", 0.3833, 0.2158, 0.1958], ["O", 0.0789, 0.3751, 0.0473], ["O", 0.6719, 0.6952, 0.474], ["Sc", 0.2177, 0.7231, 0.1919], ["O", 0.4119, 0.9608, 0.5364], ["O", 0.8511, 0.8444, 0.2626], ["O", 0.4366, 0.2741, 0.0381], ["Sc", 0.0011, 0.8803, 0.6252], ["O", 0.8519, 0.1568, 0.3306], ["Sc", 0.6093, 0.1596, 0.7927], ["O", 0.8634, 0.3915, 0.4834], ["O", 0.6855, 0.4006, 0.2607], ["Al", 0.9635, 0.4526, 0.9717], ["O", 0.122, 0.2746, 0.5387], ["Sc", 0.835, 0.7751, 0.4354], ["O", 0.5409, 0.1207, 0.2632], ["O", 0.5811, 0.7746, 0.6775], ["O", 0.4121, 0.2284, 0.5293], ["O", 0.3706, 0.4536, 0.5181], ["O", 0.3381, 0.4995, 0.9539], ["Sc", 0.4027, 0.374, 0.6806], ["Al", 0.5315, 0.7296, 0.2072], ["Sc", 0.1257, 0.1024, 0.81], ["Al", 0.8983, 0.1671, 0.7304], ["O", 0.0449, 0.4938, 0.621], ["Al", 0.1277, 0.2252, 0.037], ["O", 0.6859, 0.3174, 0.6982], ["O", 0.0472, 0.4046, 0.3461], ["Sc", 0.1184, 0.4604, 0.2012], ["O", 0.1235, 0.9429, 0.8978], ["O", 0.0531, 0.7675, 0.7574], ["O", 0.4585, 0.7558, 0.901], ["Sc", 0.7008, 0.2213, 0.2651], ["Al", 0.4755, 0.4065, 0.9613], ["O", 0.4546, 0.2653, 0.8184], ["O", 0.6407, 0.2301, 0.4532], ["Sc", 0.9658, 0.6169, 0.7181], ["O", 0.1953, 0.2048, 0.1749], ["O", 0.9791, 0.0333, 0.7156]]}, "run_times": ["r²SCAN and HSE06 on the channel's crystal in our DFT code (8 atoms): 41 s on 16 vCPUs (AMD EPYC).", "melt and quench of the insulator on the channel with PET-MAD, 10 runs (245 atoms): 1,006 to 1,972 s each on 16 vCPUs (AMD EPYC).", "r²SCAN relaxation of the stack in our DFT code, 10 runs (245 atoms): 187 to 433 s each on 16 vCPUs (Intel Xeon).", "melt, quench and vibrations of the glass with PET-MAD, on its energy's gradient, 6 runs (115 atoms): 2,485 to 3,586 s each on 4 vCPUs (AMD EPYC, Intel Xeon).", "r²SCAN relaxation of the glass in our DFT code, 6 runs (115 atoms): 96 to 172 s each on 16 vCPUs (AMD EPYC, Intel Xeon).", "levels of the glass in our DFT code, once with HSE06 and twice with dielectric-dependent PBE0, 6 runs (115 atoms): 283 to 730 s each on 16 vCPUs (AMD EPYC, Intel Xeon)."]}